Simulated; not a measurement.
{"formula": "CrP4", "space_group": "C2/c", "property": "relaxed structure and ground state", "method": {"name": "RPBE", "program": "dft", "in_general": "The crystal is relaxed with density functional theory in a plane-wave PAW code, using RPBE, a GGA functional, with spin. DFT starts from a learned potential's guess (PET-MAD or PET-OMat) where that lies near the starting structure, and from the starting structure too where the guess goes far. A few collinear magnetic orders are tried wherever a moment survives, and the relaxation keeps the starting symmetry unless such an order lowers it. All this is at 0 K, for perfectly ordered crystals, without zero-point energy, spin–orbit coupling, a Hubbard U or long-range dispersion forces."}, "values": {"volume_Å3_per_atom": 15.4, "density_g_per_cm3": 3.79, "formation_energy_eV_per_atom": -0.245, "band_gap_eV": 0.0, "magnetic_order": "antiferromagnetic", "net_spin_moment_μB_per_formula_unit": 0.0, "largest_atomic_spin_moment_μB": 0.55}, "structure": {"cell": {"a": 5.229, "b": 10.838, "c": 5.805, "beta": 110.64}, "sites": [["Cr", "4e", 0, 0.062, 0.25], ["P", "8f", 0.2272, 0.2797, 0.8098], ["P", "8f", 0.2283, 0.4116, 0.3231]], "relaxed_in": "RPBE", "starting_structure": "a calculated one from the Materials Project", "before_relaxation": {"space_group": "C2/c", "cell": {"a": 5.174, "b": 10.696, "c": 5.725, "beta": 110.62}, "sites": [["Cr", "4e", 0, 0.061, 0.25], ["P", "8f", 0.2263, 0.2801, 0.8097], ["P", "8f", 0.2274, 0.4114, 0.3226]]}}, "notes_on_the_results": {"notes": ["Relaxed CrP₄: space group C2/c, 10 atoms in the primitive cell, 15.40 Å³ per atom, 3.79 g/cm³", "Neighbours: Cr has 6 P (2 at 2.30, 2 at 2.33 and 2 at 2.40 Å) [CrP₆ octahedron, angles 84 to 96°]. P1 has 3 P (2 at 2.23 and 1 at 2.25 Å) and 1 Cr at 2.33 Å. P2 has 2 P at 2.23 and 2.25 Å and 2 Cr at 2.30 and 2.40 Å. The shortest Cr–Cr distance is 3.20 Å.", "Formation energy: −0.245 eV per atom, from antiferromagnetic bcc Cr (space group Im-3m) and black P (space group Cmce; measured enthalpies usually start from red P or else from white P, which lies higher).", "Magnetism: undecided, since the lowest states are too close to rank with confidence. The results here are for one of them, which is antiferromagnetic, with no net moment. Spins are opposed in all of the Cr–Cr pairs at 3.20 Å. The spins form alternating (001) layers, 2.7 Å apart. The moments within atomic spheres, whose radii are about 0.4 of each atom's shortest bond and so grow with it, are Cr ±0.55 μB. DFT often gives a metal weak moments that the real one lacks, so these may not be real.", "This is the lowest state found from 17 collinear starts. On the structure relaxed from parallel spins, rougher runs with fewer k-points give the states these energies in meV per Cr, by the share of Cr–Cr pairs that are opposed: this order (all at 3.17 Å and all at 5.17 Å), −1.5; all at 3.17 Å and half at 5.17 Å (0.4 μB on Cr), −1.2; all at 3.17 Å and 1/4 at 5.17 Å (0.4 μB on Cr), −1.0; no moments, 0. With each relaxed and with the full k-points, this state lies 2.3 meV per Cr below the state without moments.", "Band gap (RPBE): none, as the valence and conduction bands overlap, by at least 0.24 eV. The density of states at the Fermi level, averaged over about 0.1 eV, is 0.20 per eV per atom."]}, "run_times": {"this_calculation": ["RPBE single point, 12 runs (10 atoms): from 5 s (80 k-points, spin-polarised) to 21 s (240 k-points, spin-polarised, light settings) on 4 vCPUs (AMD EPYC), summing to 2.6 min.", "RPBE single point, 13 runs (spin-polarised): from 6 s to 25 s (both of those: 20 atoms, 120 k-points, light settings) on 16 vCPUs, summing to 3.0 min.", "RPBE relaxation (10 atoms, 120 k-points, 7 steps): 18 s on 4 vCPUs (AMD EPYC).", "RPBE relaxation, 5 runs: from 4 s (10 atoms, 240 k-points, 2 steps) to 45 s (10 atoms, 640 k-points, spin-polarised, 6 steps) on 16 vCPUs, summing to 1.8 min.", "RPBE single point with band energies, 3 runs (10 atoms, 640 k-points, spin-polarised): from 11 s (bands at 15 k-points) to 62 s (bands at 402 k-points) on 16 vCPUs, summing to 94 s.", "Together these used 1.9 vCPU-hours."]}}